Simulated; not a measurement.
{"formula": "MgCo3O(PO4)3", "space_group": "P-1", "property": "magnetic ground state among collinear orders", "method": {"name": "r²SCAN+U (U = 2.3 eV on Co)", "program": "dft", "known_error": "On oxides and halides with a U in our tests, it told rightly whether a magnet has a net moment or is an antiferromagnet in 158 of 184, missed measured ordered moments by 0.3 μB on average, and gave an order to 10 of 11 that really have none. Its competing phases and elements may have used any of our builds. Put on one zero, their energies agreed within 0.13 meV per atom in nine of ten, but about one magnetic run in fifty ended in another state."}, "notes": ["The moments are spins alone, and a site's is that within a sphere whose radius is about 0.4 of its atom's shortest bond.", "A label such as Co1 counts that element's sites, in the structure's order.", "In our tests on oxides, the gap in r²SCAN with a U missed measured ones by 0.5 eV on average, and was about as often too wide as too narrow.", "With a U, an order of the d orbitals can distort a crystal far more than it really does."], "caution": "Some of these results are doubtful; see the notes after them.", "structure": {"cell": {"a": 6.227, "b": 7.447, "c": 9.821, "alpha": 80.15, "beta": 85.13, "gamma": 89.53}, "sites": [["Mg", "2i", 0.239, 0.3685, 0.1743], ["Co", "1a", 0, 0, 0], ["Co", "1d", 0.5, 0, 0], ["Co", "2i", 0.2113, 0.7997, 0.5731], ["Co", "2i", 0.2572, 0.3483, 0.7926], ["P", "2i", 0.2427, 0.7293, 0.2413], ["P", "2i", 0.2573, 0.6794, 0.8861], ["P", "2i", 0.2634, 0.2137, 0.4998], ["O", "2i", 0.0534, 0.7961, 0.9084], ["O", "2i", 0.0541, 0.6235, 0.2012], ["O", "2i", 0.1121, 0.2738, 0.3823], ["O", "2i", 0.1671, 0.0347, 0.5901], ["O", "2i", 0.2178, 0.7636, 0.3877], ["O", "2i", 0.2391, 0.6307, 0.7402], ["O", "2i", 0.2431, 0.4877, 0.9729], ["O", "2i", 0.2613, 0.1186, 0.9076], ["O", "2i", 0.2658, 0.9128, 0.1384], ["O", "2i", 0.2709, 0.3521, 0.5972], ["O", "2i", 0.4302, 0.5998, 0.2148], ["O", "2i", 0.4713, 0.7747, 0.8933], ["O", "2i", 0.4796, 0.1816, 0.4273]], "relaxed_in": "r²SCAN+U (U = 2.3 eV on Co)", "starting_structure": "a calculated one from the Materials Project"}, "values": {"magnetic_order": "antiferromagnetic", "kind_of_order_is_decided_in_this_method": false, "net_moment_μB_per_formula_unit": 0.0, "site_moments_μB": {"Co1": [1.95, -1.95], "Co2": [2.03, -2.03], "Co4": [2.95, -2.95], "Co3": [2.93, -2.93], "O4": [0.21, -0.21], "O8": [0.18, -0.18, 0.07, -0.07], "O10": [0.13, -0.13], "O7": [0.05, -0.05], "O6": [0.03, -0.03], "O5": [0.08, -0.08], "O9": [0.04, -0.04, 0.02, -0.02], "O12": [0.04, -0.04], "O3": [0.07, -0.07], "O13": [0.06, -0.06], "O11": [0.05, -0.05], "O2": [0.07, -0.07]}, "list_of_orders_from_another_structure_or_filling": [{"order": "spins opposed in half of the Co–Co pairs at 3.11 Å, all at 3.67 Å, half at 4.38 Å and 5/6 at 4.94 Å", "energy_meV_per_magnetic_atom": -21}, {"order": "the ground state's order (spins opposed in half of the Co–Co pairs at 3.11 Å, all at 3.67 Å, half at 4.38 Å and 1/6 at 4.94 Å)", "energy_meV_per_magnetic_atom": -20}, {"order": "spins opposed in none of the Co–Co pairs at 3.11 Å, all at 3.67 Å, none at 4.38 Å and all at 4.94 Å", "energy_meV_per_magnetic_atom": -17.7}, {"order": "spins opposed in none of the Co–Co pairs at 3.11 Å, all at 3.67 Å, all at 4.38 Å and none at 4.94 Å", "energy_meV_per_magnetic_atom": -16.8}, {"order": "spins opposed in all of the Co–Co pairs at 3.11 Å, all at 3.67 Å, all at 4.38 Å and 2/3 at 4.94 Å", "energy_meV_per_magnetic_atom": -10.3}, {"order": "parallel spins", "energy_meV_per_magnetic_atom": 0}]}, "ground_state": {"method": "r²SCAN+U", "program": "dft", "energy_above_hull_meV_per_atom": 78}, "notes_on_the_results": {"notes": ["By their coarse meshes of k-points, the list's energies can be several meV off.", "The runs in the list of orders had another structure, spin state or filling of the orbitals than the ground state, so their energies don't measure the coupling of its spins.", "The crystal's relaxation began in space group P2_1/m with 40 atoms in the primitive cell, and didn't keep that symmetry.", "Spins are opposed in all of the Co1–Co2 pairs at 3.11 Å and in none at 3.12 Å.", "This is the lowest state found from 50 collinear starts. The list's distances and energies, per Co, are from rougher runs with fewer k-points, on one structure from earlier in the search, far from the final one. With the two compared states relaxed and with the full k-points, this state lies 21 meV per Co below parallel spins. The order that is lowest in the list has no final run to set against this one, so the pattern of the opposed spins is in doubt. The list leaves out further states, from −15.4 up.", "Parallel spins gain 50 meV per Co by a distortion that changes the crystal's symmetry, to which an opposed order led, and the comparison allows for that.", "The electrons with a U may settle in several states, and this is the lowest that a search found in this cell. The orbitals with a U have less symmetry than the starting structure, and the atoms were free to follow. A run that starts from free atoms' orbitals, with high parallel spins, ends instead in another insulating state. Before DFT's relaxation, which may have begun from a structure that a learned potential had relaxed, that lies 3 meV per atom above the lowest state that a search of the orbitals finds."]}}